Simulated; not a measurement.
{"formula": "C18H12CrN3O2", "space_group": "P-1", "property": "orbital make-up of the electronic states", "method": {"name": "r²SCAN+rVV10, with Löwdin's projections of the states", "program": "our DFT code", "known_error": "In our tests on 61 crystals, our DFT code and VASP agreed within 0.05 eV on a centre and 1 point on a share nine times in ten, but another choice of orbitals often changes a share by 10 to 60% of itself, and typically moves a centre by 0.1 eV, or by 0.3 for an early metal's d and 0.7 for a metal's p."}, "notes": ["Our DFT code projects the states on free atoms' orbitals, made orthogonal by Löwdin's method, and our own script averages over energy, so counts and shares are approximate.", "A shell's centre is the mean energy of the middle 80% of its filled states, over all its element's atoms, and its marks are the means around their 10% and 90% points. Its count includes its share of the bonds, so a formally empty shell has one too.", "What a shell has below the lowest energy that is counted, as in the 2s bands of N, O and F, is left out, so its count can be short.", "Energies are from the valence-band top, and states are counted down to −12 eV. A shell may have gaps between its marks, so its centre is a mean and needn't be a level. Weight in a distant band can pull a mark far out, and the centre too.", "The shares of the highest filled and the lowest empty state are means over any states that are degenerate with them. Those within 0.3 eV can differ, since a flatter band nearby can outweigh that state.", "The rest of the states lies in shells that aren't named, such as most elements' outer s, or in no orbital, as between the atoms. Most metals' empty p shells aren't projected on, so their neighbours' counts and shares take in part of that weight.", "The remaining notes are on the crystal's structure and ground state.", "Without a U, the gap in r²SCAN+rVV10 of a compound with moments on an open d shell can be several times too narrow.", "r²SCAN+rVV10 can choose the wrong magnetic order, or give one to a crystal that really has none."], "caution": "The crystal's structure or ground state is in some doubt; see the notes after the results.", "structure": {"cell": {"a": 7.109, "b": 8.138, "c": 12.974, "alpha": 80.45, "beta": 76.49, "gamma": 74.74}, "sites": [["N", "2i", 0.0117, 0.3601, 0.1797], ["N", "2i", 0.2212, 0.9927, 0.6266], ["N", "2i", 0.3669, 0.7166, 0.7738], ["H", "2i", 0.0768, 0.4387, 0.7311], ["H", "2i", 0.1245, 0.7421, 0.1374], ["H", "2i", 0.2122, 0.6176, 0.4119], ["H", "2i", 0.2203, 0.917, 0.9848], ["H", "2i", 0.2268, 0.1658, 0.7228], ["H", "2i", 0.2792, 0.8203, 0.2509], ["H", "2i", 0.2923, 0.3911, 0.5702], ["H", "2i", 0.3214, 0.1081, 0.2631], ["H", "2i", 0.3341, 0.6221, 0.9705], ["H", "2i", 0.3283, 0.325, 0.384], ["H", "2i", 0.4316, 0.0683, 0.8469], ["H", "2i", 0.4501, 0.3653, 0.8591], ["Cr", "2i", 0.1692, 0.7926, 0.7365], ["C", "2i", 0.0155, 0.5153, 0.1958], ["C", "2i", 0.1143, 0.122, 0.084], ["C", "2i", 0.1273, 0.2907, 0.0911], ["C", "2i", 0.1324, 0.6132, 0.1222], ["C", "2i", 0.214, 0.7893, 0.5199], ["C", "2i", 0.2269, 0.0445, 0.9949], ["C", "2i", 0.2308, 0.7427, 0.4195], ["C", "2i", 0.2372, 0.9554, 0.5262], ["C", "2i", 0.2406, 0.1442, 0.6409], ["C", "2i", 0.2465, 0.5472, 0.0303], ["C", "2i", 0.249, 0.3803, 0.0122], ["C", "2i", 0.2692, 0.8589, 0.3284], ["C", "2i", 0.2754, 0.0725, 0.4349], ["C", "2i", 0.2773, 0.2687, 0.5548], ["C", "2i", 0.2908, 0.0205, 0.3341], ["C", "2i", 0.2953, 0.2329, 0.4524], ["C", "2i", 0.3467, 0.1335, 0.9155], ["C", "2i", 0.3594, 0.2975, 0.9218], ["O", "2i", 0.0042, 0.9479, 0.8362], ["O", "2i", 0.177, 0.6918, 0.6107]], "relaxed_in": "r²SCAN+rVV10", "starting_structure": "a measured one from the Crystallography Open Database"}, "values": {"filled_shells": {"N 2p": {"electrons_per_atom": 3.4, "centre_eV": -4.38, "lower_mark_eV": -8.8, "upper_mark_eV": -2.1}, "H 1s": {"electrons_per_atom": 0.7, "centre_eV": -6.42, "lower_mark_eV": -9.8, "upper_mark_eV": -3.9}, "Cr 3d": {"electrons_per_atom": 4.2, "centre_eV": -2.91, "lower_mark_eV": -6.0, "upper_mark_eV": -1.0}, "C 2p": {"electrons_per_atom": 2.7, "centre_eV": -5.48, "lower_mark_eV": -9.6, "upper_mark_eV": -1.7}, "O 2p": {"electrons_per_atom": 4.7, "centre_eV": -4.32, "lower_mark_eV": -7.8, "upper_mark_eV": -1.1}}, "shares_within_0.3_eV_of_the_valence_band_top_percent": {"C 2p": 68, "O 2p": 23, "N 2p": 7, "Cr 3d": 1, "the rest": 1}, "shares_within_0.3_eV_of_the_conduction_band_bottom_percent": {"C 2p": 66, "N 2p": 19, "Cr 3d": 10, "O 2p": 1, "the rest": 4}, "shares_of_the_highest_filled_state_percent": {"C 2p": 65, "O 2p": 24, "N 2p": 8, "Cr 3d": 1, "the rest": 1}, "shares_of_the_lowest_empty_state_percent": {"C 2p": 60, "Cr 3d": 19, "N 2p": 15, "O 2p": 1, "H 1s": 1, "the rest": 4}, "other_spins_edge_below_the_valence_band_top_eV": 0.02, "other_spins_edge_above_the_conduction_band_bottom_eV": 0.04, "top_and_bottom_have_opposite_spins": true}, "ground_state": {"method": "r²SCAN+rVV10", "program": "our DFT code", "energy_above_hull_meV_per_atom": 242, "magnetic_order": "ferromagnetic", "kind_of_order_is_decided_in_this_method": false}, "notes_on_the_results": {"notes": ["The remaining notes are on the crystal's structure and ground state.", "The magnetic order is undecided, since the lowest states are too close to rank with confidence. The spins lie 7.1 Å or more apart and hardly couple, so they would be paramagnetic at all but the lowest temperatures."]}, "run_times": {"this_property": ["Our DFT code, r²SCAN+rVV10 single point with density of states (72 atoms, 48 k-points, 315-point k-mesh for the density of states, spin-polarised): 13 min on 16 vCPUs (Intel Xeon)."]}}